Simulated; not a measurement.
{"formula": "C18H6Br2N2O2", "space_group": "P2_1/c", "property": "Bader charges", "method": {"name": "r²SCAN+rVV10, with Bader's analysis of the density", "program": "our DFT code", "known_error": "In our tests on over 100 crystals, our DFT code's and VASP's mean charges of an element differed by 0.01 e in the median, and by about 0.3 e at most, in perchlorates, where our DFT code's match a calculation with all the electrons."}, "notes": ["Sites are numbered by element in the order of the structure's list, and are given only where an element's atoms differ by 0.05 e or more.", "A Bader charge is not an oxidation state: in a salt it's usually smaller, and in an alloy it also counts how the atoms share the space.", "Our own script averages the atoms' charges, and gives any maximum of the density on a bond between two like atoms of a non-metal or metalloid to those atoms."], "caution": "The crystal's structure or ground state is in some doubt; see the notes after the results.", "values": {"mean_charges_e": {"C": 0.23, "H": 0.12, "O": -1.16, "N": -1.25, "Br": -0.06}, "charges_of_unlike_sites_e": {"C1": 0.58, "C2": 1.07, "C3": 0.58, "C4": -0.04, "C5": 0.01, "C6": -0.02, "C7": 0.04, "C8": -0.11, "C9": 0.0}, "mean_basin_volumes_Å3": {"C": 9.4, "H": 6.1, "O": 18.6, "N": 16.9, "Br": 34.1}}, "structure": {"cell": {"a": 6.859, "b": 7.586, "c": 14.596, "beta": 114.59}, "sites": [["C", "4e", 0.0027, 0.0455, 0.4146], ["C", "4e", 0.0564, 0.1157, 0.3318], ["C", "4e", 0.1722, 0.0879, 0.5078], ["C", "4e", 0.2687, 0.2014, 0.3844], ["C", "4e", 0.3344, 0.6732, 0.4862], ["C", "4e", 0.3386, 0.1821, 0.4892], ["C", "4e", 0.3918, 0.2152, 0.8428], ["C", "4e", 0.4084, 0.654, 0.59], ["C", "4e", 0.4624, 0.7445, 0.9453], ["H", "4e", 0.1786, 0.6228, 0.4365], ["H", "4e", 0.3349, 0.1959, 0.7623], ["H", "4e", 0.4051, 0.7316, 0.8642], ["O", "4e", 0.0492, 0.6002, 0.2583], ["N", "4e", 0.1724, 0.0432, 0.5963], ["Br", "4e", 0.2328, 0.5395, 0.6434]], "relaxed_in": "r²SCAN+rVV10", "starting_structure": "a measured one from the Crystallography Open Database"}, "ground_state": {"method": "r²SCAN+rVV10", "program": "our DFT code", "energy_above_hull_meV_per_atom": 332, "magnetic_order": "none"}, "notes_on_the_results": {"notes": ["The remaining notes are on the crystal's structure and ground state.", "In our tests on crystals of molecules, so narrow a gap in r²SCAN+rVV10 was typically 25 to 40% narrower than HSE06's, which may itself be too narrow."]}, "run_times": {"this_property": ["Our DFT code, r²SCAN+rVV10 single point with Bader charges (60 atoms, 75 k-points): 25 s on 16 vCPUs (AMD EPYC)."]}}